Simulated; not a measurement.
{"formula": "Ca2BiCrO6", "space_group": "Cmc2_1", "property": "electric field gradients and quadrupole couplings", "method": {"name": "r²SCAN+U (U = 1 eV on Cr)", "program": "dft", "known_error": "In our tests on 74 crystals, none a known magnet or with a U, 83 quadrupole couplings lay typically 10% from the measured ones, but small ones can be far off, and in four salts with nearly degenerate d orbitals Fe's Mössbauer splittings were mostly 1.6 to 3 times too large."}, "notes": ["The gradients are for atoms at rest. Vzz is the tensor's principal value of largest size. A coupling is the size of eQVzz/h, for the isotope's tabulated quadrupole moment Q (Stone, IAEA, INDC(NDS)-0833, 2021, and for Bi arXiv:2503.19488). A site's number counts its element's sites in the structure's order. The gradients are calculated with harder PAW data than usual, which can change the gradients at elements other than Bi by about a tenth.", "Spin–orbit coupling is left out, which can move the gradients at and beside Bi. In our tests it moved some heavy elements' by next to nothing, and Bi's in Bi₂Se₃ by over half.", "The gradients are those of the magnetic state, whose order, uneven filling of the orbitals or slight distortion can give a site a gradient or an asymmetry that the structure's symmetry forbids. Where it makes a site's atoms differ, the largest is given. An NQR line leaves out the hyperfine field of that order, which would split it.", "The remaining notes are on the crystal's structure and ground state.", "r²SCAN+U can choose the wrong magnetic order, or give one to a crystal that really has none."], "caution": "Some of these results are doubtful; see the notes after them.", "structure": {"cell": {"a": 8.881, "b": 11.819, "c": 5.537}, "sites": [["Ca", "8b", 0.1955, 0.105, 0], ["Bi", "4a", 0, 0.4088, 0.0163], ["Cr", "4a", 0, 0.1851, 0.4521], ["O", "4a", 0, 0.0508, 0.3339], ["O", "4a", 0, 0.1827, 0.758], ["O", "8b", 0.1519, 0.4951, 0.7538], ["O", "8b", 0.1526, 0.2484, 0.3246]], "relaxed_in": "r²SCAN+U (U = 1 eV on Cr)", "starting_structure": "a calculated one from the Open Quantum Materials Database"}, "values": {"sites": {"Ca": {"Vzz_1e21_V_per_m2": -2.82, "asymmetry": 0.94, "isotope": "43Ca", "quadrupole_coupling_size_MHz": 2.78, "highest_NQR_line_MHz": 0.539}, "Bi": {"Vzz_1e21_V_per_m2": -30.9, "asymmetry": 0.22, "Vzz_axis": "at 51° to its shortest bond (to O)", "isotope": "209Bi", "quadrupole_coupling_size_MHz": 315, "highest_NQR_line_MHz": 52.3}, "Cr": {"Vzz_1e21_V_per_m2": 9.61, "asymmetry": 0.13, "isotope": "53Cr", "quadrupole_coupling_size_MHz": 34.8, "highest_NQR_line_MHz": 17.5}, "O1": {"Vzz_1e21_V_per_m2": -5.0, "asymmetry": 0.59, "isotope": "17O", "quadrupole_coupling_size_MHz": 3.09, "highest_NQR_line_MHz": 0.877}, "O2": {"Vzz_1e21_V_per_m2": -4.09, "asymmetry": 0.68, "isotope": "17O", "quadrupole_coupling_size_MHz": 2.53, "highest_NQR_line_MHz": 0.706}, "O3": {"Vzz_1e21_V_per_m2": 4.83, "asymmetry": 0.97, "isotope": "17O", "quadrupole_coupling_size_MHz": 2.99, "highest_NQR_line_MHz": 0.795}, "O4": {"Vzz_1e21_V_per_m2": -4.16, "asymmetry": 0.64, "isotope": "17O", "quadrupole_coupling_size_MHz": 2.57, "highest_NQR_line_MHz": 0.723}}}, "ground_state": {"method": "r²SCAN+U", "program": "dft", "energy_above_hull_meV_per_atom": 0, "magnetic_order": "ferromagnetic", "kind_of_order_is_decided_in_this_method": false}, "notes_on_the_results": {"notes": ["By Löwdin's projections, Bi's p orbital along the axis of Vzz holds 0.67 electrons, and the two across it 0.52 each on average. These counts move charge from anions to cations, so they compare only between sites with like neighbours, and to about 0.03 electron. In our tests an imbalance of under 0.2 electron followed the gradient poorly.", "Where the asymmetry is near 1, Vzz's sign and axis say little.", "The remaining notes are on the crystal's structure and ground state.", "The magnetic order is undecided, since the lowest states are too close to rank with confidence.", "The gap depends on the order: in r²SCAN+U and on the same k-points, another state, with opposed spins and no net moment, has a gap that is 0.06 eV wider.", "The electrons with a U may settle in several states, and this is the lowest that a search found in this cell.", "In our tests on oxides of tetravalent or pentavalent Cr, so narrow a gap in r²SCAN with a U was typically a quarter of HSE06's. So it may be several times too narrow, though the only one that we could set against measurement was too wide."]}, "run_times": {"this_property": ["r²SCAN+U single point with electric field gradients (20 atoms, 160 k-points, spin-polarised, 800 eV cutoff): 97 s on 16 vCPUs (AMD EPYC).", "r²SCAN+U single point (20 atoms, 160 k-points, spin-polarised): 61 s on 16 vCPUs (AMD EPYC).", "Together these used 42 vCPU-minutes."]}}